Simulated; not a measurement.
{"formula": "FeTi3Te6", "space_group": "R-3", "property": "Bader charges", "method": {"name": "r²SCAN, with Bader's analysis of the density", "program": "our DFT code", "known_error": "In our tests on over 100 crystals, our DFT code's and VASP's mean charges of an element differed by 0.01 e in the median, and by about 0.3 e at most, in perchlorates, where our DFT code's match a calculation with all the electrons."}, "notes": ["A Bader charge is not an oxidation state: in a salt it's usually smaller, and in an alloy it also counts how the atoms share the space.", "Our own script averages the atoms' charges, and gives any maximum of the density on a bond between two like atoms of a non-metal or metalloid to those atoms.", "Electrons between the atoms, as in an electride, count as an atom's unless the density has a maximum there.", "The values leave out spin–orbit coupling.", "The remaining notes are on the crystal's structure and ground state.", "r²SCAN can give a metal moments that are too large, or that the real one lacks, and can choose the wrong order.", "r²SCAN puts the magnetic metals Cr, Fe and Co too low in energy beside many of their compounds, so this crystal's energy above the hull may be too high."], "values": {"mean_charges_e": {"Fe": 0.7, "Ti": 1.45, "Te": -0.84}, "mean_basin_volumes_Å3": {"Fe": 13.0, "Ti": 11.3, "Te": 34.4}}, "structure": {"cell": {"a": 6.788, "c": 19.05}, "sites": [["Fe", "3a", 0, 0, 0], ["Ti", "3b", 0, 0, 0.5], ["Ti", "6c", 0, 0, 0.1613], ["Te", "18f", 0.0022, 0.342, 0.9195]], "relaxed_in": "r²SCAN", "starting_structure": "a guess, made by putting other elements into a known structure and scaling its cell"}, "ground_state": {"method": "r²SCAN", "program": "our DFT code", "energy_above_hull_meV_per_atom": 62, "magnetic_order": "ferrimagnetic"}, "run_times": {"this_property": ["Our DFT code, r²SCAN single point with Bader charges (10 atoms, 432 k-points, spin-polarised): 42 s on 16 vCPUs (AMD EPYC)."]}}